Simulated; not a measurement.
{"formula": "MoOF", "space_group": "P3m1", "property": "band gap", "method": {"name": "HSE06, without phonons or spin–orbit coupling", "program": "our DFT code", "known_error": "In our one test on a magnet of a 4d or 5d metal HSE06's gap was about 2 eV wider than the measured one, and in 44 magnetic insulators of 3d metals it missed by 0.7 eV on average."}, "notes": ["Whether the gap is direct is judged in the zone of the magnetic cell, which is twice as large as the crystal's primitive cell and folds its bands.", "Excitations within a partly filled d shell can absorb light far below this gap.", "An atomic sphere holds only a third to three quarters of a 4d or 5d ion's spin.", "The remaining notes are on the crystal's structure and ground state.", "In r²SCAN+U, our DFT code puts Mo₂O₃, of which our lists have no measured sample, 0.2 eV per Mo below a mixture of Mo and MoO₂, with the metal at its fitted energy. VASP, whose U acts on other orbitals, puts it 0.1 eV above. So the energy of a reaction in which trivalent Mo changes its valence is unsure by a few tenths of an eV per Mo, which can bear on the energy above the hull.", "r²SCAN+U+rVV10 can choose the wrong magnetic order, or give one to a crystal that really has none."], "caution": "The crystal's structure or ground state is in some doubt; see the notes after the results.", "structure": {"cell": {"a": 3.326, "c": 3.976}, "sites": [["Mo", "1a", 0, 0, 0], ["O", "1b", "1/3", "2/3", 0.1972], ["F", "1c", "2/3", "1/3", 0.7397]], "relaxed_in": "r²SCAN+U+rVV10 (U = 2.7 eV on Mo)", "starting_structure": "a calculated one from the Alexandria database"}, "values": {"band_gap_eV": 3.04, "gap_type": "indirect, but nearly direct", "least_direct_gap_eV": 3.06, "sizes_of_the_largest_moments_within_atomic_spheres_μB": {"Mo": 1.72}}, "ground_state": {"method": "r²SCAN+U+rVV10", "program": "our DFT code", "energy_above_hull_meV_per_atom": 191, "band_gap_eV": 3.15, "magnetic_order": "antiferromagnetic"}, "notes_on_the_results": {"notes": ["The remaining notes are on the crystal's structure and ground state.", "Another structure of this formula, one built by analogy with a form of CrOF, in space group P2_1/c, lies 119 meV per atom below the crystal.", "A U works against bonds between atoms of Mo or W, and favours moments in their place. In this crystal, atoms of Mo or W have moments, and their polyhedra share edges or faces. Not all such neighbours really bond. But if these do, their moments, their couplings and the gap may be false, and a form with shorter bonds may be more stable. An oxide may also seem much more stable than it is: of 36 with such moments, the U lowered the energy above the hull in 28, and by over 100 meV per atom in 11.", "The gap in r²SCAN+U+rVV10 may be too narrow, but a U on Mo or W can also open a gap in a crystal that is really a metal."]}, "run_times": {"this_property": ["Our DFT code, HSE06 single point with band energies (6 atoms, 72 k-points, bands at 3 k-points, spin-polarised): 10 s on 16 vCPUs (AMD EPYC).", "Our DFT code, PBEsol+U single point (6 atoms, 50 k-points, spin-polarised): 6 s on 4 vCPUs (AMD EPYC).", "Our DFT code, HSE06 single point (6 atoms, 72 k-points, spin-polarised): 16 s on 16 vCPUs (AMD EPYC).", "Together these used 7.3 vCPU-minutes."]}}